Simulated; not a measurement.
{"formula": "Cs2KGdBr6", "space_group": "Fm-3m", "property": "relaxed structure and formation energy", "method": {"name": "r²SCAN+rVV10", "program": "our DFT code"}, "notes": ["A learned potential took the relaxation's first steps, and DFT finished it. No distortion of lower symmetry was looked for, except any that an order of spins or orbitals brings, so the crystal may be unstable against one.", "The hull is built from a list of measured and predicted phases of these elements, in the same method. Most of those were relaxed by a learned potential and then loosely by DFT, which in a few left the potential's cell as it was.", "Our list of phases has no other structure of this formula, so none was compared.", "The gap of a halide in r²SCAN+rVV10 is typically 25 to 35% too narrow, by our tests.", "r²SCAN+rVV10 can choose the wrong magnetic order, or give one to a crystal that really has none."], "caution": "Some of these results are doubtful; see the notes after them.", "structure": {"cell": {"a": 11.69}, "sites": [["Cs", "8c", 0.25, 0.25, 0.25], ["K", "4a", 0, 0, 0], ["Gd", "4b", 0.5, 0.5, 0.5], ["Br", "24e", 0.2612, 0, 0]], "relaxed_in": "r²SCAN+rVV10", "before_relaxation": {"source": "a guess, made by putting other elements into another crystal's structure, and relaxing or resizing it with learned potentials", "space_group": "Fm-3m", "cell": {"a": 11.824}, "sites": [["Cs", "8c", 0.25, 0.25, 0.25], ["K", "4a", 0, 0, 0], ["Gd", "4b", 0.5, 0.5, 0.5], ["Br", "24e", 0.2629, 0, 0]]}}, "values": {"formation_energy_eV_per_atom": -2.092, "energy_above_hull_meV_per_atom": 26, "cohesive_energy_eV_per_atom": 3.66, "band_gap_eV": 3.77, "gap_is_direct": true, "least_direct_gap_eV": 3.77, "density_g_per_cm3": 3.92, "volume_Å3_per_atom": 39.94, "magnetic_order": "ferromagnetic", "kind_of_order_is_decided_in_this_method": false, "net_moment_μB_per_formula_unit": 7.0, "dimensions_of_bonding": 3, "is_polar": false, "nearest_neighbours_Å": {"Gd–Br": 2.79, "K–Br": 3.05, "Cs–Br": 4.14}, "neighbours": {"Cs": "12 Br at 4.14 Å [CsBr₁₂ cuboctahedron]", "K": "6 Br at 3.05 Å [KBr₆ octahedron]", "Gd": "6 Br at 2.79 Å [GdBr₆ octahedron]", "Br": "1 Gd at 2.79 Å, 1 K at 3.05 Å and 4 Cs at 4.14 Å"}, "lowest_mixture_of_other_formulas": [{"formula": "Cs3GdBr6", "space_group": "C2/c", "share_of_atoms": 0.667, "formation_energy_eV_per_atom": -2.138, "structure_is_by_analogy": true}, {"formula": "K2GdBr5", "space_group": "Pnma", "share_of_atoms": 0.267, "formation_energy_eV_per_atom": -2.102, "structure_is_by_analogy": true}, {"formula": "KBr", "space_group": "Fm-3m", "share_of_atoms": 0.067, "formation_energy_eV_per_atom": -1.979, "structure_is_from": "the Materials Project"}], "energy_above_that_mixture_meV_per_atom": 26}, "repeats": [{"of": "relaxation and ground state", "report": ["VASP relaxed Cs₂KGdBr₆ again in r²SCAN+rVV10, from our DFT code's structure but with its own starting spins, with VASP's own PAW files and energies of the elements. Our DFT code's values are in brackets.", "It has space group Fm-3m, with a = 11.697 Å (11.690 Å), and no atom shifted by more than 0.001 Å within the cell.", "Formation energy: −2.096 eV per atom (−2.092).", "Volume: 40.01 Å³ per atom (39.94).", "Gap: 3.57 eV (3.77).", "Net moment: 7.00 μB per formula unit (7.00).", "Largest site moment: 6.96 μB (6.96).", "Magnetism: undecided, since the lowest states are too close to rank with confidence. One has opposed spins and no net moment, and the results here are for another, which is ferromagnetic, with a net moment of 7.00 μB per formula unit (μ₀M = 0.204 T). The moments within atomic spheres, whose radii are about 0.4 of each atom's shortest bond and so grow with it, are Gd 6.96 μB. The spins lie 8.3 Å or more apart and hardly couple, so they would be paramagnetic at all but the lowest temperatures.", "No state is clearly lower than this one, of those found from three collinear starts. On the structure relaxed from parallel spins, rougher runs with fewer k-points give the states these energies in meV per Gd, by the share of Gd–Gd pairs that are opposed: 2/3 at 8.27 Å, −0.4; half at 8.27 Å, −0.2; parallel, 0. With each relaxed and with the full k-points, the best other state lies 0.2 meV per Gd lower. That is within these runs' error, and here parallel spins are shown."], "run_times": {"this_calculation": ["The learned potential PET-OMat, finite-difference Hessian to precondition DFT's relaxation, 3 runs: from 6 s (10 atoms) to 7 s (20 atoms) on 4 vCPUs (AMD EPYC), summing to 19 s."]}}], "notes_on_the_results": {"notes": ["The formation energy is relative to bcc Cs, bcc K, ferromagnetic hcp Gd and solid Br₂.", "The relaxed crystal is itself among the listed phases, one built by analogy with a form of Cs₂KYBr₆.", "The magnetic order is undecided, since the lowest states are too close to rank with confidence. The spins lie 8.3 Å or more apart and hardly couple, so they would be paramagnetic at all but the lowest temperatures.", "The band gap is direct, at Γ. Both edges of the gap belong to the minority spin."], "on_the_method": {"known_error": "On compounds with a large volume per atom in our tests, it missed measured formation enthalpies by 0.06 eV per atom and volumes by 1.7% on average. Its competing phases and elements may have used any of our builds. Put on one zero, their energies agreed within 0.13 meV per atom in nine of ten, but about one magnetic run in fifty ended in another state."}}, "run_times": {"relaxation_and_ground_state": ["The learned potential PET-OMat, first guess at the structure, which DFT may not use (10 atoms): 7 s on 4 vCPUs (Intel Xeon).", "Our DFT code, r²SCAN+rVV10 single point, 5 runs (spin-polarised): from 7 s (10 atoms, 32 k-points, light settings) to 27 s (20 atoms, 8 k-points, light settings) on 4 vCPUs, summing to 75 s.", "Our DFT code, r²SCAN+rVV10 relaxation (10 atoms, 3×3×3 k-mesh, spin-polarised, 5 steps): 22 s on 4 vCPUs (Intel Xeon).", "Our DFT code, r²SCAN+rVV10 relaxation, 3 runs (spin-polarised, 2 steps): from 7 s (10 atoms, 128 k-points) to 24 s (20 atoms, 64 k-points) on 16 vCPUs (Intel Xeon), summing to 40 s.", "Our DFT code, r²SCAN+rVV10 single point with band energies (10 atoms, 128 k-points, bands at 22 k-points, spin-polarised): 26 s on 16 vCPUs (Intel Xeon).", "Our DFT code, r²SCAN+rVV10 single point with band energies (10 atoms, 128 k-points, bands at 2 k-points, spin-polarised): 18 s on 4 vCPUs (Intel Xeon).", "Together these used 26 vCPU-minutes."]}}